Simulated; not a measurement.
{"material": "amorphous Hf₂Si₂O₅N₂", "defect": "interstitial Cu", "method": "These results are calculated by density functional theory, in the hybrid HSE06 unless a key names another functional. The film is modelled by 6 periodic cells, with no surface, which were chosen from 12 for a low energy, a wide gap and few dangling bonds. First the learned potential PET-MAD-S 1.6 quenched them from the melt at about 70 K/ps, with springs to keep hot anions from pairing. r²SCAN then aged each by keeping whichever of over 100 local disturbances lowered it, and r²SCAN+rVV10 relaxed it to zero stress. Plain r²SCAN then relaxed its atoms once more. Each site is a random hollow of a cell. The film only relaxes about the defect, and isn't melted or annealed with it, so an impurity that was there during growth may be bonded otherwise. The search can move the defect by a bond or more, and to another place at each charge. Our plane-wave PAW DFT code relaxed each charge at fixed volume and spin, first in r²SCAN (500 eV) from distorted starts and from the neighbouring charges' structures, and then in HSE06 (450 eV) from the best of those, at Γ. Spin–orbit coupling and zero-point motion are left out. Charged cells have Kumagai and Oba's correction, and vertical levels that of Gake et al., both in our own code, with the film's dielectric constants from perturbation theory in r²SCAN, at Γ in one to three of its cells.", "known_error": "In our tests, mostly on vacancies, H and main-group guests in oxides and nitrides, a site's thermodynamic level in HSE06 moved by 0.05 eV in VASP at the same structures (root mean square), by 0.2 in a cell four times as large, and by 0.2 with 60% more starts, which moved a mean of six sites by 0.1. Most hardly moved, and a few by 1 eV or more. Those starts moved HSE06's vertical levels by 0.4 eV, and formation energies in both HSE06 and r²SCAN by 0.2, apart from two sites in Si₃N₄. Where we compared them, HSE06's gaps of such cells lay from about 1.5 eV under measured ones (SiO₂ and AlN) to about 1 over (Nb₂O₅), so whether a level near an edge is in a real film's gap isn't settled.", "check_against_measurements": "We found no measured level of an identified defect in an amorphous nitride. In HSE06, eleven vertical levels in amorphous oxides were 0.9 eV from measured absorption, photoemission and detrapping energies (root mean square), which misses our bar of 0.6, though an absorption also has the attraction that these leave out. The error in a change was 1.2 eV, against 2.1 for predicting none. HSE06's thermodynamic levels in two silicate glasses failed against redox potentials in melts: under 80% of pairs were in order, and changes were worse than predicting none. A melt compensates each charge and these cells don't, and the errors follow the defect's charge, by about 1 eV for each unit.", "definitions": "A level is the Fermi level at which two relaxed charges are equal in energy, whatever barrier lies between them. A vertical level keeps the atoms of its first charge, and has no attraction between electron and hole. Each method's edges are its own highest filled and lowest empty levels of the same cell with nothing added. They can be tail states, and they and the film's own traps can lie on the miscoordinated atoms that a fast quench leaves. U is the level at which a charge gains an electron less that at which it loses one. It is given only at sites where every carrier is on or beside the defect, and the spin on the Cu changes in both steps with no bond between anions made or broken, so its mean needn't be the difference of the mean levels. A carrier counts as spread if under about half of it lies in a sphere of 15 atoms' volume. So small a cell can't hold a shallow, hydrogen-like state. A state with no unpaired electron is spin-restricted. Each method has its own state of each charge, which is the lowest that it found, except that one with a spread carrier has to be 0.7 eV lower to count, and one with a carrier trapped elsewhere 0.5 eV. Charges that weren't tried can be lower, as the film itself can trap further carriers. A bond is any contact within 0.45 Å of the covalent radii's sum that no third atom bridges at over 80°. Formation energies have the Fermi level at the method's own valence edge, and exchange atoms with fcc Cu. They leave out what the glass itself gained, where undoing the defect shows a gain. If the Cu held all the change, its formal valence would be the charge. An atom's spin or share is that in its Voronoi cell.", "charges_tried": ["+3", "+2", "+1", "0", "−1"], "site": "2 of 6", "place_angstrom": [8.31, 6.68, 4.33], "the_host_cells_atoms_by_number_of_bonds_in_r2scan": {"Hf": {"5": 5, "6": 8, "7": 7}, "N": {"3": 13, "4": 7}, "O": {"2": 19, "3": 27, "4": 4}, "Si": {"4": 20}}, "structure_before_relaxing_made_from_the_r2scan_host": {"lattice_angstrom": [[11.455, 0.449, -0.121], [0.453, 11.034, -0.232], [-0.119, -0.224, 11.105]], "positions_angstrom": {"Hf1": [3.42, 9.98, 8.93], "Hf2": [8.61, 2.33, 2.65], "Hf3": [7.91, 3.06, 6.14], "Hf4": [0.25, 1.92, 4.17], "Hf5": [-0.2, 7.0, 1.95], "Hf6": [10.84, 3.93, 0.81], "Hf7": [9.55, 0.52, 7.88], "Hf8": [0.76, 9.98, 2.59], "Hf9": [3.11, 8.39, 0.63], "Hf10": [9.37, 10.28, 3.95], "Hf11": [5.69, 11.09, 10.83], "Hf12": [2.98, 0.39, 5.94], "Hf13": [1.41, 6.32, 4.52], "Hf14": [5.5, 1.24, 3.21], "Hf15": [6.29, 0.53, 7.94], "Hf16": [3.27, 5.1, 10.76], "Hf17": [2.29, 0.94, 0.86], "Hf18": [9.76, 4.88, 4.41], "Hf19": [0.36, 7.86, 10.0], "Hf20": [6.05, 4.34, 3.21], "N21": [8.46, 10.96, 8.68], "N22": [3.08, 7.4, 5.21], "N23": [2.16, 9.98, 4.39], "N24": [2.19, 0.65, 9.81], "N25": [6.29, 5.25, 1.44], "N26": [8.78, 5.88, 8.66], "N27": [7.44, 10.06, -0.13], "N28": [10.71, 1.06, 9.57], "N29": [4.09, 0.1, 4.29], "N30": [2.78, 10.25, 1.85], "N31": [2.93, 9.82, 6.92], "N32": [2.13, 4.4, 4.07], "N33": [8.01, 3.86, 4.06], "N34": [10.63, 3.36, 5.56], "N35": [4.58, 7.02, 0.16], "N36": [9.26, 3.08, 7.87], "N37": [-0.98, 0.41, 3.71], "N38": [7.49, 3.8, 10.07], "N39": [7.73, 6.61, -0.03], "N40": [6.3, 3.1, 7.65], "O41": [0.54, 2.04, 8.01], "O42": [11.2, 4.92, 7.79], "O43": [0.82, 2.33, 11.0], "O44": [6.53, 8.11, 1.75], "O45": [3.91, 3.89, 6.26], "O46": [6.66, 2.59, 2.12], "O47": [4.42, 1.39, 6.95], "O48": [11.1, 9.52, 8.19], "O49": [9.49, 1.88, 0.83], "O50": [5.96, 2.63, 5.14], "O51": [1.79, 2.24, 2.57], "O52": [4.78, 4.09, 9.86], "O53": [4.21, 9.72, 10.9], "O54": [8.69, 5.34, 6.08], "O55": [2.98, 4.32, 1.33], "O56": [10.85, 6.48, 3.82], "O57": [11.58, 5.56, 1.39], "O58": [7.63, 0.85, 3.7], "O59": [8.05, 1.13, 6.52], "O60": [10.55, 3.53, 2.95], "O61": [0.82, 8.05, 5.99], "O62": [8.17, 8.98, 4.8], "O63": [8.71, 8.35, 9.28], "O64": [10.08, 4.25, 10.18], "O65": [1.64, 4.99, 6.46], "O66": [6.53, 10.06, 6.5], "O67": [4.14, 8.42, 3.0], "O68": [2.09, 8.86, 9.95], "O69": [10.26, 7.17, 10.86], "O70": [8.84, 4.33, 1.4], "O71": [5.84, 1.65, 9.82], "O72": [10.96, 9.1, 3.27], "O73": [1.96, 2.2, 5.59], "O74": [1.64, 7.04, 2.75], "O75": [5.02, 5.92, 3.86], "O76": [0.81, 6.73, 8.41], "O77": [0.7, 11.24, 0.86], "O78": [10.0, 7.54, 6.67], "O79": [10.16, 10.33, -0.39], "O80": [4.31, 3.11, 3.25], "O81": [2.22, 4.58, 9.08], "O82": [7.4, 7.52, 6.89], "O83": [6.23, 10.66, 1.88], "O84": [4.2, 1.37, 1.28], "O85": [5.68, 8.14, 5.05], "O86": [5.38, 10.52, 8.83], "O87": [10.32, 10.22, 5.98], "O88": [8.74, 9.53, 2.18], "O89": [1.95, 6.81, -0.15], "O90": [0.68, 8.61, 1.0], "Si91": [4.51, 7.39, 4.28], "Si92": [2.3, 8.82, 5.71], "Si93": [6.16, 6.86, 0.78], "Si94": [6.97, 8.68, 5.82], "Si95": [10.39, 0.79, 0.0], "Si96": [8.6, 9.83, 9.92], "Si97": [8.82, 6.91, 10.03], "Si98": [7.32, 9.5, 1.47], "Si99": [8.88, 4.2, 9.13], "Si100": [0.72, 1.46, 9.56], "Si101": [10.81, 3.46, 7.26], "Si102": [5.08, 2.83, 6.51], "Si103": [8.71, 6.62, 7.13], "Si104": [3.57, 9.97, 3.29], "Si105": [2.44, 3.81, 5.62], "Si106": [7.65, 4.93, 0.45], "Si107": [1.17, 5.21, 8.08], "Si108": [10.91, 8.87, 6.72], "Si109": [6.04, 3.24, 9.4], "Si110": [2.82, 3.57, 2.73], "Cu111": [8.31, 6.68, 4.33]}}, "gap_in_hse06_ev": 4.17, "gap_in_r2scan_ev": 3.25, "levels": [{"charges": "+3/+2", "above_valence_edge_in_hse06_ev": 0.32, "below_conduction_edge_in_hse06_ev": 3.85, "above_valence_edge_in_r2scan_ev": -0.18, "notes_on_hse06": ["Here a carrier lies mainly on the film's atoms beyond the defect's first neighbours at charge +3, in a trap that the film has anyway or that the defect made."]}, {"charges": "+2/+1", "above_valence_edge_in_hse06_ev": 1.4, "below_conduction_edge_in_hse06_ev": 2.77, "above_valence_edge_in_r2scan_ev": 0.63}, {"charges": "+1/0", "above_valence_edge_in_hse06_ev": 2.8, "below_conduction_edge_in_hse06_ev": 1.38, "above_valence_edge_in_r2scan_ev": 2.2}, {"charges": "0/−1", "above_valence_edge_in_hse06_ev": 2.56, "below_conduction_edge_in_hse06_ev": 1.61, "above_valence_edge_in_r2scan_ev": 1.84}, {"charges": "+1/−1", "above_valence_edge_in_hse06_ev": 2.68, "below_conduction_edge_in_hse06_ev": 1.49, "above_valence_edge_in_r2scan_ev": 2.02}], "vertical_levels": [{"from_charge": "+2", "to_charge": "+1", "above_valence_edge_in_hse06_ev": 2.71, "below_conduction_edge_in_hse06_ev": 1.46}, {"from_charge": "+1", "to_charge": "+2", "above_valence_edge_in_hse06_ev": -0.42, "below_conduction_edge_in_hse06_ev": 4.59, "notes_on_hse06": ["Here it lies within the valence band."]}, {"from_charge": "0", "to_charge": "+1", "above_valence_edge_in_hse06_ev": 1.11, "below_conduction_edge_in_hse06_ev": 3.07}, {"from_charge": "0", "to_charge": "−1", "above_valence_edge_in_hse06_ev": 3.68, "below_conduction_edge_in_hse06_ev": 0.49}, {"from_charge": "−1", "to_charge": "0", "above_valence_edge_in_hse06_ev": 1.23, "below_conduction_edge_in_hse06_ev": 2.95}], "u_by_charge_in_hse06_ev": {"+1": 1.4, "0": -0.24}, "states_in_hse06": [{"charge": "+3", "unpaired_electrons": 2, "carriers": "some trapped elsewhere in the film", "lowest_of_the_charges_tried_at_fermi_levels": "below 0.32 eV", "formation_energy_in_r2scan_ev": -0.76, "correction_included_in_hse06_ev": 1.58, "bonds_of_the_added_Cu": "O at 1.83, O at 1.90, O at 2.02, O at 2.02 Å", "atoms_with_most_spin": [{"atom": "N35", "spin": 0.75, "from_the_added_atom_angstrom": 5.9, "bonds": "Si at 1.75, Hf at 2.23, Hf at 2.26 Å"}, {"atom": "Cu111", "spin": 0.71}, {"atom": "N25", "spin": 0.16, "from_the_added_atom_angstrom": 4.7, "bonds": "Si at 1.72, Si at 1.74, Hf at 2.07 Å"}], "other_minima": [{"uncorrected_energy_over_this_in_hse06_ev": 1.12, "unpaired_electrons": 0, "carriers": "on or beside the defect"}], "unpaired_electrons_tried_in_either_method": [0, 2], "starts": {"HSE06": 3, "r²SCAN": 18}, "largest_force_ev_per_angstrom": 0.018, "relaxed_positions_of_atoms_that_moved_over_0.15_angstrom": {"Hf2": [8.43, 2.41, 2.6], "Hf4": [0.15, 1.7, 4.22], "Hf5": [0.45, 6.72, 1.36], "Hf6": [10.79, 3.74, 0.81], "Hf8": [0.67, 9.82, 2.48], "Hf10": [9.04, 10.81, 4.42], "Hf14": [5.32, 1.33, 3.09], "Hf16": [3.35, 4.96, 10.73], "Hf19": [0.44, 8.0, 9.79], "N24": [2.12, 0.46, 9.89], "N27": [7.58, 10.16, -0.03], "N35": [4.77, 6.95, 0.18], "N37": [-1.13, 0.14, 3.87], "N39": [7.92, 6.6, 0.02], "O41": [0.49, 1.86, 7.99], "O42": [11.29, 4.79, 7.87], "O44": [6.72, 8.19, 1.78], "O46": [6.53, 2.73, 2.08], "O48": [11.22, 9.62, 8.15], "O50": [5.96, 2.92, 5.16], "O52": [4.8, 3.95, 9.89], "O53": [4.35, 9.55, 10.81], "O56": [10.69, 6.63, 4.13], "O57": [11.48, 5.32, 1.63], "O58": [7.35, 1.07, 3.75], "O59": [8.23, 1.2, 6.28], "O60": [10.47, 3.29, 2.96], "O61": [0.75, 8.15, 5.89], "O62": [8.35, 8.78, 4.79], "O66": [6.89, 10.1, 6.35], "O68": [2.41, 8.47, 9.69], "O69": [10.49, 7.13, 10.61], "O72": [10.97, 8.63, 2.39], "O74": [1.83, 7.03, 2.77], "O77": [0.58, 11.32, 1.02], "O88": [8.67, 9.76, 2.58], "O89": [2.02, 6.64, 0.03], "O90": [1.03, 8.74, 0.65], "Si93": [6.4, 6.94, 0.82], "Si98": [7.41, 9.64, 1.57], "Cu111": [9.55, 8.16, 3.45]}}, {"charge": "+2", "unpaired_electrons": 1, "carriers": "on or beside the defect", "lowest_of_the_charges_tried_at_fermi_levels": "above 0.32 eV and below 1.40 eV", "formation_energy_in_r2scan_ev": -0.94, "correction_included_in_hse06_ev": 0.85, "bonds_of_the_added_Cu": "O at 1.84, O at 1.91, O at 2.01, O at 2.02 Å", "atoms_with_most_spin": [{"atom": "Cu111", "spin": 0.71}], "unpaired_electrons_tried_in_either_method": [1], "starts": {"HSE06": 1, "r²SCAN": 16}, "largest_force_ev_per_angstrom": 0.028, "relaxed_positions_of_atoms_that_moved_over_0.15_angstrom": {"Hf2": [8.44, 2.4, 2.59], "Hf4": [0.16, 1.69, 4.21], "Hf5": [0.43, 6.72, 1.36], "Hf6": [10.8, 3.74, 0.81], "Hf8": [0.69, 9.8, 2.47], "Hf10": [9.06, 10.79, 4.41], "Hf14": [5.33, 1.33, 3.13], "Hf19": [0.45, 7.96, 9.8], "N24": [2.12, 0.48, 9.85], "N27": [7.56, 10.16, -0.01], "N37": [-1.12, 0.13, 3.86], "O41": [0.47, 1.83, 7.98], "O42": [11.32, 4.77, 7.87], "O46": [6.54, 2.7, 2.08], "O50": [5.95, 2.83, 5.16], "O56": [10.68, 6.62, 4.14], "O57": [11.48, 5.32, 1.64], "O58": [7.37, 1.05, 3.75], "O59": [8.24, 1.18, 6.28], "O60": [10.48, 3.28, 2.96], "O62": [8.34, 8.77, 4.81], "O66": [6.89, 10.09, 6.38], "O68": [2.4, 8.48, 9.66], "O69": [10.44, 7.14, 10.63], "O72": [10.97, 8.62, 2.42], "O74": [1.83, 7.02, 2.76], "O77": [0.59, 11.31, 1.01], "O81": [2.35, 4.66, 9.05], "O88": [8.63, 9.7, 2.58], "O89": [1.93, 6.65, -0.03], "O90": [1.01, 8.73, 0.66], "Cu111": [9.54, 8.14, 3.46]}}, {"charge": "+1", "unpaired_electrons": 0, "carriers": "on or beside the defect", "lowest_of_the_charges_tried_at_fermi_levels": "above 1.40 eV and below 2.68 eV", "formation_energy_in_r2scan_ev": -0.31, "correction_included_in_hse06_ev": 0.28, "bonds_of_the_added_Cu": "O at 1.89, O at 1.90, O at 2.10 Å", "unpaired_electrons_tried_in_either_method": [0, 2], "starts": {"HSE06": 2, "r²SCAN": 15}, "largest_force_ev_per_angstrom": 0.05, "relaxed_positions_of_atoms_that_moved_over_0.15_angstrom": {"Hf5": [0.25, 6.69, 1.6], "Hf6": [10.8, 3.77, 0.73], "Hf10": [9.38, 10.56, 4.09], "Hf15": [6.16, 0.45, 8.02], "N40": [6.32, 2.91, 7.67], "O56": [10.9, 6.46, 3.6], "O57": [11.82, 5.24, 1.32], "O59": [8.44, 1.15, 6.17], "O66": [6.74, 10.12, 6.42], "O68": [2.15, 8.65, 9.93], "O72": [10.91, 9.21, 3.44], "O74": [1.8, 7.11, 2.79], "O88": [8.73, 9.75, 2.31], "O89": [1.83, 6.7, 0.12], "Cu111": [9.53, 7.71, 3.94]}}, {"charge": "0", "unpaired_electrons": 1, "carriers": "on or beside the defect", "formation_energy_in_r2scan_ev": 1.89, "bonds_of_the_added_Cu": "O at 2.08, O at 2.20, Hf at 2.97, Hf at 3.01 Å", "atoms_with_most_spin": [{"atom": "Cu111", "spin": 0.44}, {"atom": "Hf18", "spin": 0.14, "from_the_added_atom_angstrom": 3.0, "bonds": "O at 2.02, O at 2.04, N at 2.09, O at 2.17, N at 2.18, Cu at 3.01 Å"}, {"atom": "Hf5", "spin": 0.1, "from_the_added_atom_angstrom": 3.0, "bonds": "O at 1.95, O at 2.05, O at 2.08, O at 2.23, O at 2.25, O at 2.35, Cu at 2.97 Å"}], "unpaired_electrons_tried_in_either_method": [1], "starts": {"HSE06": 1, "r²SCAN": 17}, "largest_force_ev_per_angstrom": 0.035, "relaxed_positions_of_atoms_that_moved_over_0.15_angstrom": {"Hf10": [9.43, 10.46, 4.08], "Hf15": [6.18, 0.46, 8.03], "Hf18": [9.68, 5.01, 4.33], "N40": [6.35, 2.88, 7.64], "O50": [6.0, 2.45, 5.15], "O56": [11.01, 6.48, 3.96], "O59": [8.48, 1.1, 6.18], "O66": [6.67, 10.1, 6.45], "Cu111": [8.52, 7.56, 3.23]}}, {"charge": "−1", "unpaired_electrons": 0, "carriers": "on or beside the defect", "lowest_of_the_charges_tried_at_fermi_levels": "above 2.68 eV", "formation_energy_in_r2scan_ev": 3.73, "correction_included_in_hse06_ev": -0.08, "bonds_of_the_added_Cu": "O at 2.27, O at 2.35, Hf at 2.63, Hf at 2.95 Å", "unpaired_electrons_tried_in_either_method": [0], "starts": {"HSE06": 1, "r²SCAN": 16}, "largest_force_ev_per_angstrom": 0.028, "relaxed_positions_of_atoms_that_moved_over_0.15_angstrom": {"Hf3": [8.06, 3.02, 6.06], "Hf18": [9.51, 5.22, 4.1], "N34": [10.42, 3.06, 5.62], "O42": [11.22, 4.87, 7.65], "O56": [11.08, 6.46, 4.02], "O62": [8.24, 9.07, 4.92], "O85": [5.83, 8.11, 4.94], "O88": [8.63, 9.45, 2.3], "Cu111": [8.39, 7.26, 2.88]}}]}